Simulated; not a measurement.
{"formula": "Ca4NiO6", "space_group": "R-3c", "property": "surface energy and band edges", "of": {"face": "(1 0 -1 1)", "termination": "half a plane of Ni, with O at 0.36 Å beneath it as cut"}, "method": {"name": "r²SCAN+U (U = 2.4 eV on Ni) on a slab, with HSE06 for the band edges that are marked so", "program": "dft", "known_error": "In our tests on ten faces, ionisation energies were on average 0.4 eV off in HSE06 and 0.8 in r²SCAN, and up to 1.1 and 1.7 too low (MgO), and seven faces' affinities 0.3 and 0.4 eV off on average, and up to 0.9 and 1.2; the surface energy is untested. No slab in those tests had a U."}, "notes": ["The slab has no spin, so any moment that Ni would take up at the face is left out.", "The band edges given are the crystal's own.", "The surface stress is rough: in our test on one face of a metal, it went from 0.8 to 1.9 N/m with the mesh and the thickness.", "The cut leaves half of one plane on each side, and a face that ends in a whole plane can have very different values.", "The cut breaks 24.3 Ca–O (2.28 to 2.49 Å) and 7.3 Ni–O (1.91 Å) bonds per nm², for the two new faces together.", "With a U, the d or f electrons at a face may have several states, and no other was sought.", "The slab is bare and stoichiometric. A learned potential (PET-OMat) chose its cut and starting positions, from which r²SCAN+U relaxed it, with its middle held. A reconstruction may have been missed.", "The remaining notes are on the crystal's structure and ground state.", "In a compound of low-spin Fe, Co or Ni without moments, the gap in r²SCAN+U can be too wide as well as too narrow."], "caution": "Some of these results are doubtful; see the notes after them.", "values": {"surface_energy_J_per_m2": 1.7, "ionisation_energy_eV": 5.95, "electron_affinity_eV": 4.08, "ionisation_energy_hse06_eV": 6.5, "electron_affinity_hse06_eV": 3.47, "work_function_eV": 5.45, "gap_at_face_eV": 0.0, "tensile_surface_stress_averaged_over_directions_N_per_m": 0.9, "outer_atoms_move_out_from_slab_middle_A": {"Ni": -0.12}}, "structure": {"cell": {"a": 9.094, "c": 11.077}, "sites": [["Ca", "6a", 0, 0, 0.25], ["Ca", "18e", 0.3715, 0, 0.25], ["Ni", "6b", 0, 0, 0], ["O", "36f", 0.0297, 0.1847, 0.4005]], "relaxed_in": "r²SCAN+U (U = 2.4 eV on Ni)", "starting_structure": "a guess, made by putting other elements into another crystal's structure, and relaxing or resizing it with learned potentials", "slab": {"atoms": 132, "thickness_A": 19.3, "surface_cell": {"a": 9.06, "b": 9.09, "gamma": 90.0}}}, "ground_state": {"method": "r²SCAN+U", "program": "dft", "energy_above_hull_meV_per_atom": 4, "magnetic_order": "none"}, "notes_on_the_results": {"notes": ["Relaxing moves O atoms by up to 1.7 Å, so the values are of a face that has rearranged, and may no longer end as it was cut.", "The face has states of its own at the Fermi level. Moments or a larger reconstruction could open a gap and lower the energy.", "The band edges in HSE06 rest on its gap for the crystal, of 3.03 eV. If this gap lies between the filled and the empty d levels of Ni, HSE06 may overstate it, since in pyrite it sets such levels over 1 eV farther apart than GW does (Zhang and Jiang, 2021, Front. Chem. 9, 747972).", "HSE06 was run on a mesh that is coarse for a slab with no gap, so its band edges are less sure.", "Another cut of this face gives 1.38 J/m², as the mean of its two sides."]}, "run_times": {"this_property": ["The learned potential PET-OMat, first guess at the structure, which DFT may not use (22 atoms): 10 s on 4 vCPUs (AMD EPYC).", "The learned potential PET-OMat, screening and relaxations of candidate slabs, 4 runs: from 78 s (at most 128 atoms, 1 face) to 6.2 min (at most 128 atoms, 12 faces) on 16 vCPUs (AMD EPYC), summing to 14 min.", "r²SCAN+U relaxation in a fixed cell, 9 runs (cell with vacuum): from 25 s (66 atoms, 6 k-points, 5 steps) to 4.5 min (132 atoms, 16 k-points, 7 steps) on 16 vCPUs (AMD EPYC), summing to 12 min.", "r²SCAN+U single point, 16 runs: from 16 s (66 atoms, 4 k-points, cell with vacuum) to 5.3 min (132 atoms, 36 k-points, cell with vacuum) on 16 vCPUs (AMD EPYC), summing to 24 min.", "r²SCAN+U single point, 4 runs: from 13 s (22 atoms, 4×4×4 k-mesh) to 30 s (44 atoms, 4 k-points, cell with vacuum) on 4 vCPUs (AMD EPYC), summing to 85 s.", "r²SCAN+U single point with band energies, 4 runs (cell with vacuum): from 74 s (66 atoms, 16 k-points, bands at 20 k-points) to 6.2 min (132 atoms, 36 k-points, bands at 14 k-points) on 16 vCPUs (AMD EPYC), summing to 12 min.", "r²SCAN+U single point with band energies (22 atoms, 32 k-points, bands at 1 k-point): 10 s on 4 vCPUs (AMD EPYC).", "HSE06 single point, 5 runs: from 18 s (22 atoms, 32 k-points) to 10 min (88 atoms, 9 k-points, cell with vacuum) on 16 vCPUs (AMD EPYC), summing to 14 min.", "Together these used 20 vCPU-hours.", "These runs were for 5 cuts of its faces together."]}}